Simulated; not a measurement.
{"formula": "WOCl3", "space_group": "P4_2/mnm", "property": "Raman spectrum", "method": {"name": "harmonic modes at Γ, from force constants by displacements in r²SCAN+U+rVV10", "program": "The DFT code, with our own scripts for the modes and their symmetries", "known_error": "In our tests on 11 magnets with a gap, ten of them with a U, half of 62 measured Raman lines were met within 1.2%, and nine in ten within 3.8%; none of those crystals had an imaginary mode at Γ."}, "notes": ["Only a few kinds of bond are examined in naming a mode's motion, so it may also stretch others.", "Scattering by magnons is left out.", "A negative frequency is an imaginary one.", "The values leave out spin–orbit coupling.", "The remaining notes are on the crystal's structure and ground state.", "The magnetic orders were compared without spin–orbit coupling, which is strong on W, and can change which is lowest.", "r²SCAN+U+rVV10 can choose the wrong magnetic order, or give one to a crystal that really has none.", "A U can give moments to a compound with one d electron that really has none, as it does the metal SrVO₃, and VO₂, whose ions really pair."], "caution": "Some of these results are doubtful; see the notes after them.", "structure": {"cell": {"a": 10.888, "c": 3.736}, "sites": [["W", "4f", 0.1213, 0.1213, 0], ["O", "4g", 0.391, 0.609, 0], ["Cl", "4g", 0.1086, 0.8914, 0], ["Cl", "8i", 0.1122, 0.3306, 0]], "relaxed_in": "r²SCAN+U+rVV10 (U = 3 eV on W)", "starting_structure": "a calculated one from the Materials Project"}, "values": {"lines_allowed_by_symmetry": 20, "strongest_line_cm-1": null, "strongest_line_percent_of_area": null, "strongest_line_efficiency_1e-9_per_cm_per_sr": null, "total_efficiency_1e-9_per_cm_per_sr": null, "lines": [{"frequency_cm-1": -53, "symmetry": "Eg", "kinetic_energy_and_motion": "W 95%"}, {"frequency_cm-1": 28, "symmetry": "B1g", "kinetic_energy_and_motion": "Cl 48%, W 47%"}, {"frequency_cm-1": 82, "symmetry": "Eg", "kinetic_energy_and_motion": "Cl 91%"}, {"frequency_cm-1": 86, "symmetry": "A1g", "kinetic_energy_and_motion": "W 57%, Cl 37%"}, {"frequency_cm-1": 99, "symmetry": "B2g", "kinetic_energy_and_motion": "W 65%, Cl 27%"}, {"frequency_cm-1": 111, "symmetry": "Eg", "kinetic_energy_and_motion": "Cl 100%"}, {"frequency_cm-1": 118, "symmetry": "B1g", "kinetic_energy_and_motion": "Cl 70%, W 28%"}, {"frequency_cm-1": 147, "symmetry": "B2g", "kinetic_energy_and_motion": "Cl 93%"}, {"frequency_cm-1": 151, "symmetry": "Eg", "kinetic_energy_and_motion": "Cl 100%"}, {"frequency_cm-1": 152, "symmetry": "A1g", "kinetic_energy_and_motion": "Cl 82%, W 15%"}, {"frequency_cm-1": 201, "symmetry": "B1g", "kinetic_energy_and_motion": "Cl 65%, O 24%"}, {"frequency_cm-1": 280, "symmetry": "A1g", "kinetic_energy_and_motion": "Cl 85%"}, {"frequency_cm-1": 283, "symmetry": "B2g", "kinetic_energy_and_motion": "Cl 87%"}, {"frequency_cm-1": 318, "symmetry": "B1g", "kinetic_energy_and_motion": "O 64%, Cl 33%"}, {"frequency_cm-1": 346, "symmetry": "A1g", "kinetic_energy_and_motion": "O 86%"}, {"frequency_cm-1": 348, "symmetry": "B2g", "kinetic_energy_and_motion": "O 87%"}, {"frequency_cm-1": 368, "symmetry": "B1g", "kinetic_energy_and_motion": "Cl 84%"}, {"frequency_cm-1": 394, "symmetry": "A1g", "kinetic_energy_and_motion": "Cl 88%"}, {"frequency_cm-1": 397, "symmetry": "B2g", "kinetic_energy_and_motion": "Cl 85%"}, {"frequency_cm-1": 466, "symmetry": "Eg", "kinetic_energy_and_motion": "O 95%; stretches W–O"}], "optical_modes_by_where_symmetry_allows_them": {"Raman": "5A1g + 5B1g + 5B2g + 5Eg", "infrared": "3A2u + 9Eu", "neither Raman nor infrared": "A1u + 5A2g + 4B1u + B2u"}}, "ground_state": {"method": "r²SCAN+U+rVV10", "program": "dft", "energy_above_hull_meV_per_atom": 0, "magnetic_order": "antiferromagnetic", "kind_of_order_is_decided_in_this_method": false}, "notes_on_the_results": {"notes": ["The lines' areas aren't calculated. The DFT code gives a magnet's only in a GGA, and in PBEsol without a U this one has no gap, or almost none.", "An imaginary frequency means that in r²SCAN+U+rVV10 the crystal would distort along that vibration. Moving the atoms along the vibration at 77i cm⁻¹ would lower the space group to P4_2nm.", "An imaginary mode, A2u at 77i cm⁻¹, isn't Raman-active, and so isn't among the lines.", "Its harmonic spectrum, by frozen waves, has a mode of 77i cm⁻¹ at Γ, so the crystal may distort at 0 K, and all of this is for the undistorted structure.", "The remaining notes are on the crystal's structure and ground state.", "The magnetic order is undecided, since the lowest states are too close to rank with confidence.", "The gap depends on the order: in r²SCAN+U+rVV10 and on the same k-points, another state, with a net moment of 1.0 μB per formula unit, has a gap that is 0.38 eV narrower.", "A U works against bonds between atoms of Mo or W, and favours moments in their place. In this crystal, atoms of Mo or W have moments, and their polyhedra share edges or faces. Not all such neighbours really bond. But if these do, their moments, their couplings and the gap may be false, and a form with shorter bonds may be more stable. An oxide may also seem much more stable than it is: of 36 with such moments, the U lowered the energy above the hull in 28, and by over 100 meV per atom in 11.", "The gap in r²SCAN+U+rVV10 may be too narrow, but a U on Mo or W can also open a gap in a crystal that is really a metal."]}, "run_times": {"this_property": ["r²SCAN+U+rVV10 finite-difference Γ-point phonons with their ground state (20 atoms, 81 k-points, spin-polarised): 6.8 min on 16 vCPUs (AMD EPYC).", "PBEsol single point (20 atoms, 24 k-points, spin-polarised): 15 s on 4 vCPUs (Intel Xeon).", "Together these used 1.8 vCPU-hours."]}}